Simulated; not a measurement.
{"formula": "AgScSe2", "space_group": "P-3m1", "property": "electric field gradients and quadrupole couplings", "method": {"name": "r²SCAN", "program": "dft", "known_error": "In our tests on 74 crystals, 83 quadrupole couplings of various elements lay typically 10% from the measured ones, and within 25% four times in five, though small ones can be far off."}, "notes": ["The gradients are for atoms at rest. Vzz is the tensor's principal value of largest size. A coupling is the size of eQVzz/h, for the isotope's tabulated quadrupole moment Q (Stone, IAEA, INDC(NDS)-0833, 2021).", "The remaining notes are on the crystal's structure and ground state.", "r²SCAN puts Cu's and Ag's filled d levels too high, so such a compound's gap is typically 0.6 to 1.1 eV too narrow, and can close."], "values": {"sites": {"Ag": {"Vzz_1e21_V_per_m2": -0.8, "asymmetry": 0.0}, "Sc": {"Vzz_1e21_V_per_m2": -0.137, "asymmetry": 0.0, "Vzz_axis": "along c", "isotope": "45Sc", "quadrupole_coupling_size_MHz": 0.729, "highest_NQR_line_MHz": 0.156}, "Se": {"Vzz_1e21_V_per_m2": 1.34, "asymmetry": 0.0}}}, "structure": {"cell": {"a": 3.896, "c": 6.626}, "sites": [["Ag", "1a", 0, 0, 0], ["Sc", "1b", 0, 0, 0.5], ["Se", "2d", "1/3", "2/3", 0.2683]], "relaxed_in": "r²SCAN", "starting_structure": "a calculated one from the Materials Project"}, "ground_state": {"method": "r²SCAN", "program": "dft", "energy_above_hull_meV_per_atom": 0, "magnetic_order": "none"}, "run_times": {"this_property": ["r²SCAN single point with electric field gradients (4 atoms, 450 k-points): 3 s on 4 vCPUs (AMD EPYC)."]}}